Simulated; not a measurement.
{"formula": "YTaN2", "space_group": "Pnma", "property": "pair of antisites", "of": {"defect": "Ta and Y on each other's sites", "charge": 0}, "method": {"name": "r²SCAN supercell, relaxed in a fixed cell", "program": "dft", "known_error": "It wasn't checked against measurement; in our tests larger cells changed it by up to 0.52 eV, and may change it by more where the two atoms aren't neighbours or leave their sites."}, "notes": ["Two nearby atoms of unlike elements, from among Ta and Y, were exchanged in a supercell of 96 atoms that repeats every 11.2 Å, and all atoms were relaxed in the fixed cell.", "The values leave out spin–orbit coupling."], "caution": "The crystal's structure or ground state is in some doubt; see the notes after the results.", "structure": {"cell": {"a": 5.65, "b": 3.228, "c": 11.004}, "sites": [["Y", "4c", 0.0891, 0.25, 0.1361], ["Ta", "4c", 0.4196, 0.25, 0.8854], ["N", "4c", 0.1625, 0.25, 0.758], ["N", "4c", 0.2407, 0.25, 0.4971]], "relaxed_in": "r²SCAN", "starting_structure": "a calculated one from the Alexandria database"}, "values": {"energy_to_exchange_two_nearby_atoms_eV": 3.08}, "ground_state": {"method": "r²SCAN", "program": "dft", "energy_above_hull_meV_per_atom": 26, "magnetic_order": "none"}, "notes_on_the_results": {"notes": ["The cheapest pair is Ta–Y (3.30 Å), whose exchange takes 3.08 eV.", "The mean distance to the atoms that were nearest to each site goes from 2.16 to 2.28 Å with Y on Ta's site (5 N, which end at 2.19 to 2.34 Å) and from 2.46 to 2.33 Å with Ta on Y's site (7 N, which end at 2.23 to 2.41 Å).", "A learned potential (PET-OMat) gave DFT its first guesses, and found no other low minimum by pushing the atoms around this pair, leaving aside any in which it goes back. Also relaxed: Ta–Y (3.18 Å), 0.01 eV higher; Ta–Y (3.22 Å), 0.12 eV higher; Ta–Y (3.33 Å), 0.13 eV higher.", "The remaining notes are on the crystal's structure and ground state.", "The ground state's bands, in r²SCAN, touch or overlap only slightly, and that functional can close a real gap."]}, "run_times": {"this_property": ["The learned potential PET-OMat, relaxations of a supercell with an antisite pair (96 atoms, 4 defect positions): 23 s on 16 vCPUs (Intel Xeon).", "r²SCAN relaxation in a fixed cell, 3 runs (96 atoms, 16 k-points): from 6 s (6 steps) to 7 s (7 steps) on one H100 GPU, summing to 21 s.", "r²SCAN relaxation in a fixed cell, 2 runs (96 atoms, 16 k-points, 5 steps): 73 s to 3.1 min each on 16 vCPUs.", "r²SCAN single point, 7 runs (96 atoms): from 1.7 min (16 k-points, spin-polarised) to 9.4 min (5×5×5 k-mesh) on 16 vCPUs, summing to 31 min.", "r²SCAN single point, 3 runs (96 atoms): from 7 s (16 k-points, spin-polarised) to 13 s (5×5×5 k-mesh) on one H100 GPU, summing to 27 s.", "r²SCAN single point, 4 runs: from 18 s (16 atoms, 96 k-points) to 9.2 min (96 atoms, 16 k-points, spin-polarised) on 4 vCPUs, summing to 14 min.", "Together these used 10 vCPU-hours and 48 s of an H100.", "Its runs, timed or not, include those on the perfect crystal."]}}